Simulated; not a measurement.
{"title": "First ligand exchange, on β-Si₃N₄(0001) with 6.0 NH₂ and 6.0 NH per nm²: SnMe₄ binds at N–H and loses Me as CH₄", "sort": "first ligand exchange", "process": "Steps of this sort occur in a precursor's half-cycle of atomic layer deposition. These molecules and this surface are one of many combinations that were calculated for comparison, and need not be a working process.", "equation": "N–H* + SnMe₄ → N–SnMe₃* + CH₄", "notation": "A star marks what is bound to the surface. Me is methyl.", "surface": "β-Si₃N₄(0001) with 6.0 NH₂ and 6.0 NH per nm²", "molecules": ["SnMe₄, tetramethyltin", "CH₄, methane"], "series": [{"series": "on several surfaces: SnMe₄ binds at X–H and loses Me as CH₄", "what_changes": "the surface", "here": "β-Si₃N₄(0001) with 6.0 NH₂ and 6.0 NH per nm²"}, {"series": "on β-Si₃N₄(0001) with 6.0 NH₂ and 6.0 NH per nm²: MMe₄ binds at N–H and loses Me as CH₄", "what_changes": "the central atom M", "here": "Sn"}, {"series": "on β-Si₃N₄(0001) with 6.0 NH₂ and 6.0 NH per nm²: SnL₄ binds at N–H and loses L as HL", "what_changes": "the ligand L", "here": "Me"}], "method": {"slab": "The slab was cut from the bulk crystal, with five atomic planes. Its lowest layers are held at the bulk's places, and their cut bonds are capped with H. Its top was annealed with the learned potential PET-MAD-S 1.6, and r²SCAN+rVV10 then chose among several forms. The cell has r²SCAN+rVV10's own lattice constants. The crystal's own narrow channels run straight through the slab, to its held back. For this record DFT relaxed all but the 60 held atoms of the slab's 159 (Si₄₅N₆₉H₄₅), in a periodic cell of 13.16 by 13.16 Å at 120° (1.50 nm²) that is 27.5 Å high. Any DFT that went into making the slab beforehand, as for its lattice constants, was done in our DFT code, another plane-wave PAW code.", "dft": "Plane-wave PAW DFT in VASP 6.6.1, with a cutoff of 500 eV, the Γ point alone, Gaussian smearing of 0.01 eV and a dipole correction. Each gas is one molecule in a box, at the same cutoff. The PAW datasets are VASP's C_GW_new, H_GW, N_GW_new, Si and Sn_d, whose projectors are applied in real space on slabs. Structures were converged on r²SCAN+rVV10's own forces, to 0.03 eV/Å unless a doubt says otherwise, by our optimiser, in which a learned potential only chooses the next point. Each energy is then a single point from a fresh start, with its total moment held at a whole number. Where a closed shell on a slab had orbitals that polarise easily, or a narrow gap, a start with opposed moments was tried too, and a triplet if that won, if the gap was narrow or, in r²SCAN+rVV10, if one atom had filled and empty levels close together. A molecule with a small gap was tried at other total moments. Other methods began from r²SCAN+rVV10's moments, and on a slab kept an open shell's total. The lowest state is given, and that search can miss a lower one. The values in HSE06-D3(BJ), rev-vdW-DF2 and RPBE are such single points on r²SCAN+rVV10's structures, and not those methods' own minima or saddles. RPBE has no dispersion term, so can put a state that dispersion binds, as it does a large adsorbed molecule, far too high. Short launches in RPBE start each run, seed its spins, and print the charges of r²SCAN+rVV10's orbitals, which they then hold still. Their energies and forces, of which VASP can warn, aren't used.", "search": "Paths were searched with the potential PET-MAD (PET-MAD-S 1.6, learned from r²SCAN without spin), with D3(BJ) added. From 18 choices of reacting atoms it relaxed 209 poses with the bonds half made, tried to climb from 32 of them to saddles, and drove the bonds from 20 other starts, and found 40 paths, repeats included. The choices were of these sorts: at an NH₂ bonded to one Si, with that group's own hydrogen; at an NH bonded to two Si, with that group's own hydrogen; at an NH₂ bonded to one Si, with the proton of a neighbour, an NH bonded to two Si; at an NH bonded to two Si, with the proton of a neighbour, an NH₂ bonded to one Si; at an NH bonded to two Si, with that group's own hydrogen, from a start that also touches an NH₂ bonded to one Si; at an NH₂ bonded to one Si, with that group's own hydrogen, from a start that also touches an NH bonded to two Si; at an NH₂ bonded to one Si, with that group's own hydrogen, from a start that also touches an NH₂ bonded to one Si. A second learned potential made 171 further searches for saddles and relaxed 200 poses of the adsorbed gas. 9 of the lowest paths were then tried in DFT. The record gives one that runs downhill from the gas if there is one, and otherwise the lowest, preferring those without side reactions. Each saddle has a negative curvature in DFT, and was followed down on both sides. A lower path, or another reaction altogether, may exist. Any barrier between the gas and the path's start wasn't searched for in DFT.", "clusters": "A value “on a cluster” is the slab's in HSE06-D3(BJ), plus the named method's less HSE06-D3(BJ)'s on C4H17NSiSn, which is cut from each structure around the reacting atoms, with H on its 3 cut bonds. A gas is its own cluster. Those runs are PySCF's, all-electron and scalar-relativistic (X2C), with density fitting and no counterpoise correction. The functionals are in x2c-TZVPPall with added diffuse functions, and the VV10 and rVV10 terms are evaluated on densities that were converged without them. CCSD(T) is on restricted Hartree–Fock orbitals in x2c-TZVPPall, with a frozen core, and without the empty natural orbitals that MP2 and HSE06 hardly fill. MP2 adds those orbitals and the step to x2c-QZVPPall with diffuse functions, without extrapolating. Whatever the cluster leaves out, such as most of a molecule's binding by dispersion, stays the hybrid's. As a test of the cut, the change from r²SCAN+rVV10 to HSE06-D3(BJ) in the barrier differs by 0.06 eV between cluster and slab, or 3% of that value. In six other cases, ωB97M-V's values on a cluster lay a mean 0.07 eV (6%) from its values on the whole slab in our DFT code, mostly binding more, and 0.19 eV (25%) for one adsorption.", "zero_point_terms": "They are harmonic, from the vibrations of 12 atoms at and around the reacting bonds, with all the others held. Each is for r²SCAN+rVV10's own states, and needn't suit a method whose value is between others. None is given for a value whose free molecule isn't wholly among those atoms. DFT's are from central differences of 0.03 Å, which soften the turning of an X–H, so that a free H₂'s or HF's reads up to about 200i cm⁻¹. "}, "known_errors": ["This sort of step missed our check against measurements. Against 4 measured apparent activation energies, of silanes with silica's OH and of water with Al–CH₃, with zero-point terms added, r²SCAN+rVV10 was off by 0.27 eV on average (31% of their mean size), and too low in 2. On the same structures the error was 0.26 eV (30%) in HSE06-D3(BJ), 0.28 eV (33%) in rev-vdW-DF2, 0.48 eV (56%) in RPBE. Of 5 differences over 0.3 eV between those cases, r²SCAN+rVV10 had the right sign in 3, and was off by 0.45 eV (55%) on average. One reference was measured in supercritical CO₂, and one is our slope through two measured rates. No barrier of a metal precursor, or on a nitride, was checked. As a rough test of energies, one molecule's ligand exchanges in r²SCAN+rVV10 released this share of a whole cycle's measured heat, which includes the film's condensation: 72% for Al₂O₃. These checks, and any counts of repeated searches, are from calculations in our DFT code, another code. On our DFT code's structures for 81 cases, VASP's barriers and energies differed from that code's by a mean 0.016 eV in r²SCAN+rVV10 (1.4% of their mean size), by 0.009 eV or less in HSE06-D3(BJ) and RPBE (under 1%), and by 0.031 eV in rev-vdW-DF2 (3%). In the 38 quickest of 64 cases that were repeated whole, r²SCAN+rVV10's values differed by a median 0.013 eV (1%). But three of those searches ended with another path or site, and had values up to fourfold, or 1.5 eV, apart.", "In 97 random steps of this kind, searched with one potential, a second search with twice the tries found a path more than 0.1 eV lower, or one with no barrier, in 16, where barriers averaged 0.9 eV. Three slower ones hadn't ended, and neither search can find a mechanism that wasn't among its routes.", "In our DFT code, a finer k-mesh moved barriers and reaction energies by under 0.01 eV on average (under 1%), and by 0.17 eV at most.", "Energies are electronic ones, extrapolated to no smearing, with no zero-point, thermal or entropy terms and no spin–orbit coupling. They hold for this slab and coverage, and the slab's size wasn't varied for this case."], "reacting_bonds": {"site_and_mechanism": "at an NH₂ bonded to one Si, with that group's own hydrogen", "bonds_to_form": ["H137–C165", "Sn160–N134"], "bonds_to_break": ["N134–H137", "Sn160–C165"]}, "outcome": "One saddle was found on the path.", "values": [{"quantity": "barrier", "definition": "The energy of the saddle less that of the adsorbed complex. The path itself starts 0.11 eV above the latter, and no barrier between those two was calculated.", "eV": {"r²SCAN+rVV10": 1.84, "CCSD(T) on a cluster": 2.03, "HSE06-D3(BJ)": 1.9, "rev-vdW-DF2": 1.84, "RPBE": 2.27, "ωB97M-V on a cluster": 2.02}, "agreement": "The slab's 3 methods with dispersion span 0.06 eV, or 3% of r²SCAN+rVV10's value.", "zero_point_term_to_add_eV": {"r²SCAN+rVV10": -0.12}}, {"quantity": "saddle's energy from the gas", "definition": "The energy of the saddle less that of the reactants apart. It's negative where the saddle lies below the gas's level.", "eV": {"r²SCAN+rVV10": 1.34, "CCSD(T) on a cluster": 1.48, "HSE06-D3(BJ)": 1.34, "rev-vdW-DF2": 1.41, "RPBE": 2.57, "ωB97M-V on a cluster": 1.48}, "agreement": "The slab's 3 methods with dispersion agree on the sign, and span 0.07 eV, or 5% of r²SCAN+rVV10's value. RPBE, without dispersion, has the same sign as r²SCAN+rVV10."}, {"quantity": "reverse barrier", "definition": "The energy of the saddle less that of the path's end.", "eV": {"r²SCAN+rVV10": 2.17, "CCSD(T) on a cluster": 2.45, "HSE06-D3(BJ)": 2.27, "rev-vdW-DF2": 2.17, "RPBE": 2.41, "ωB97M-V on a cluster": 2.4}, "agreement": "The slab's 3 methods with dispersion span 0.10 eV, or 5% of r²SCAN+rVV10's value.", "zero_point_term_to_add_eV": {"r²SCAN+rVV10": -0.1}}, {"quantity": "largest rise", "definition": "Each method's own largest rise from one state to a later one, between the reactants and the products, among the states that it calculated. In r²SCAN+rVV10 it's from the adsorbed complex to the saddle.", "eV": {"r²SCAN+rVV10": 1.84, "CCSD(T) on a cluster": 2.03, "HSE06-D3(BJ)": 1.9, "rev-vdW-DF2": 1.84, "RPBE": 2.57, "ωB97M-V on a cluster": 2.02}, "agreement": "The slab's 3 methods with dispersion span 0.06 eV, or 3% of r²SCAN+rVV10's value.", "zero_point_term_to_add_eV": {"r²SCAN+rVV10": -0.12}}, {"quantity": "adsorption energy", "definition": "The energy of the adsorbed complex less that of the reactants apart. It's negative where the gas binds, before it reacts. Only places near the reacting sites were searched.", "eV": {"r²SCAN+rVV10": -0.51, "CCSD(T) on a cluster": -0.55, "HSE06-D3(BJ)": -0.56, "rev-vdW-DF2": -0.43, "RPBE": 0.3, "ωB97M-V on a cluster": -0.54}, "agreement": "The slab's 3 methods with dispersion agree on the sign, and span 0.13 eV, or 25% of r²SCAN+rVV10's value. RPBE, without dispersion, has the opposite sign to r²SCAN+rVV10."}, {"quantity": "reaction energy", "definition": "The energy of the products apart less that of the reactants apart. It's negative where the step releases energy. The surface after was relaxed from this path's end, and may not be in its lowest form.", "eV": {"r²SCAN+rVV10": -0.66, "CCSD(T) on a cluster": -0.8, "HSE06-D3(BJ)": -0.75, "rev-vdW-DF2": -0.6, "RPBE": 0.01, "ωB97M-V on a cluster": -0.76}, "agreement": "The slab's 3 methods with dispersion agree on the sign, and span 0.15 eV, or 23% of r²SCAN+rVV10's value."}, {"quantity": "reaction energy before anything leaves", "definition": "The energy of the path's end less that of the reactants apart.", "eV": {"r²SCAN+rVV10": -0.84, "CCSD(T) on a cluster": -0.97, "HSE06-D3(BJ)": -0.93, "rev-vdW-DF2": -0.75, "RPBE": 0.15, "ωB97M-V on a cluster": -0.93}, "agreement": "The slab's 3 methods with dispersion agree on the sign, and span 0.18 eV, or 21% of r²SCAN+rVV10's value. RPBE, without dispersion, has the opposite sign to r²SCAN+rVV10."}, {"quantity": "desorption energy of what leaves", "definition": "The energy of the products apart less that of the path's end. It includes the surface's relaxation afterwards, and no barrier to it was searched for.", "eV": {"r²SCAN+rVV10": 0.18, "CCSD(T) on a cluster": 0.17, "HSE06-D3(BJ)": 0.18, "rev-vdW-DF2": 0.15, "RPBE": -0.15, "ωB97M-V on a cluster": 0.16}, "agreement": "The slab's 3 methods with dispersion agree on the sign, and span 0.03 eV, or 17% of r²SCAN+rVV10's value. RPBE, without dispersion, has the opposite sign to r²SCAN+rVV10.", "zero_point_term_to_add_eV": {"r²SCAN+rVV10": -0.02}}], "rate_constants": {"about": "log₁₀ of rates in s⁻¹ over one saddle at one site, by harmonic transition-state theory. Each takes its method's energies, and r²SCAN+rVV10's quantum vibrations of the atoms that the zero-point terms cover, with those under 50 cm⁻¹ raised to that. The spread is that of the methods with dispersion. It isn't the whole error, since tunnelling, other paths, anharmonic motion and the other atoms' entropy are left out. None is given where a barrier is too low for the theory, or from a molecule that the method binds by under 3kT. They haven't been checked against measurements, and aren't rates of growth or etching.", "tables": [{"of": "From the adsorbed complex over the saddle. The molecule can desorb instead, so this doesn't rank gases by how readily they react.", "rates": [{"celsius": 100, "log10_per_second": {"r²SCAN+rVV10": -11.9, "CCSD(T) on a cluster": -14.5, "HSE06-D3(BJ)": -12.7, "rev-vdW-DF2": -11.8, "RPBE": null, "ωB97M-V on a cluster": -14.3}, "spread_in_decades": 2.7}, {"celsius": 200, "log10_per_second": {"r²SCAN+rVV10": -7.0, "CCSD(T) on a cluster": -9.0, "HSE06-D3(BJ)": -7.6, "rev-vdW-DF2": -7.0, "RPBE": null, "ωB97M-V on a cluster": -8.9}, "spread_in_decades": 2.0}, {"celsius": 300, "log10_per_second": {"r²SCAN+rVV10": -3.8, "CCSD(T) on a cluster": -5.5, "HSE06-D3(BJ)": -4.4, "rev-vdW-DF2": -3.8, "RPBE": null, "ωB97M-V on a cluster": -5.4}, "spread_in_decades": 1.7}, {"celsius": 400, "log10_per_second": {"r²SCAN+rVV10": -1.6, "CCSD(T) on a cluster": -3.0, "HSE06-D3(BJ)": -2.0, "rev-vdW-DF2": -1.6, "RPBE": null, "ωB97M-V on a cluster": -2.9}, "spread_in_decades": 1.4}]}, {"of": "Backwards from the path's end over the saddle. The molecule can desorb instead, so this doesn't rank gases by how readily they react.", "rates": [{"celsius": 100, "log10_per_second": {"r²SCAN+rVV10": -17.4, "CCSD(T) on a cluster": -21.2, "HSE06-D3(BJ)": -18.8, "rev-vdW-DF2": -17.3, "RPBE": null, "ωB97M-V on a cluster": -20.5}, "spread_in_decades": 3.9}, {"celsius": 200, "log10_per_second": {"r²SCAN+rVV10": -11.6, "CCSD(T) on a cluster": -14.6, "HSE06-D3(BJ)": -12.6, "rev-vdW-DF2": -11.5, "RPBE": null, "ωB97M-V on a cluster": -14.0}, "spread_in_decades": 3.1}, {"celsius": 300, "log10_per_second": {"r²SCAN+rVV10": -7.8, "CCSD(T) on a cluster": -10.2, "HSE06-D3(BJ)": -8.7, "rev-vdW-DF2": null, "RPBE": null, "ωB97M-V on a cluster": null}}]}]}, "notes": ["A separate search over sites and conformers found no product of this equation alone that lies more than 0.05 eV below this path's.", "HSE06-D3(BJ)'s exact exchange is on VASP's coarser grid (PRECFOCK = Fast). "], "states": {"about": "All of these are r²SCAN+rVV10's, unless a key names another method. An atom's number is its place in the cell, and a bonded neighbour is any atom within about 1.3 times the sum of the covalent radii, which at a saddle can be a mere contact. Energies count from the surface before the step, with any arriving gas far away. An imaginary wavenumber is from DFT's curvature along a direction that the optimiser's model gave, so its size is roughly a lower limit. Stiff vibrations are the harmonic ones above 1300 cm⁻¹, of the atoms around the reacting bonds alone. A slab's gap and edges are those of the whole thin slab at its k-points, surface states and underside included, so they aren't the material's own. Where a molecule has no bound empty level, its LUMO is a state of its box. The dipole is the whole cell's, and is positive where its positive end is on top. Bader's charges are from VASP's smooth valence density, in basins that critic2 found, and in tests lay up to 0.23 e from those of our DFT code (about 6% of Si's, and 10% of H's). ", "in_order": [{"state": "the surface before the step", "is": "a minimum", "lengths_Å": {"N134–H137": 1.01}, "stiff_vibrations_per_cm": [1526, 3502, 3602], "bonded_neighbours_Å": {"N134": "H140 1.01, H137 1.01, Si86 1.73", "H137": "N134 1.01"}, "bader_charges_e": {"N134": -1.65, "H137": 0.41}, "gap_eV": {"r²SCAN+rVV10": 3.7, "HSE06-D3(BJ)": 4.14}, "band_edges_from_the_vacuum_eV": {"r²SCAN+rVV10": {"highest_filled": -4.24, "lowest_empty": -0.54}, "HSE06-D3(BJ)": {"highest_filled": -4.87, "lowest_empty": -0.73}}, "dipole_e_Å": 0.75}, {"state": "the arriving gas", "is": "a molecule of SnC₄H₁₂", "lengths_Å": {"Sn160–C165": 2.16}, "stiff_vibrations_per_cm": [1448, 1451, 3029, 3122, 3123], "bonded_neighbours_Å": {"Sn160": "C161 2.16, C165 2.16, C173 2.16, C169 2.16", "C165": "H168 1.09, H167 1.09, H166 1.09, Sn160 2.16"}, "bader_charges_e": {"Sn160": 1.55, "C165": -0.37}, "homo_lumo_gap_eV": {"r²SCAN+rVV10": 6.32, "HSE06-D3(BJ)": 6.57}}, {"state": "the adsorbed complex", "is": "a minimum off the path, the lowest that was found with the gas whole, which may lie at another site", "energy_eV": -0.51, "lengths_Å": {"Sn160–C165": 2.16, "H164–H148": 2.31, "H171–H159": 2.32}, "stiff_vibrations_per_cm": [1448, 1450, 1522, 3028, 3119, 3121, 3493, 3592], "bonded_neighbours_Å": {"H148": "N142 1.01", "H159": "N153 1.01", "Sn160": "C161 2.16, C173 2.16, C169 2.16, C165 2.16", "H164": "C161 1.09", "C165": "H167 1.09, H168 1.09, H166 1.09, Sn160 2.16", "H171": "C169 1.09"}, "bader_charges_e": {"H148": 0.47, "H159": 0.47, "Sn160": 1.55, "H164": 0.05, "C165": -0.34, "H171": 0.03, "sum over the atoms from the gas": -0.01}, "gap_eV": {"r²SCAN+rVV10": 3.59, "HSE06-D3(BJ)": 4.04}, "dipole_e_Å": 0.65}, {"state": "the path's start", "is": "a minimum", "energy_eV": -0.4, "lengths_Å": {"H137–C165": 2.91, "Sn160–N134": 4.24, "N134–H137": 1.01, "Sn160–C165": 2.16}}, {"state": "the saddle", "is": "a saddle", "energy_eV": 1.34, "lengths_Å": {"H137–C165": 1.6, "Sn160–N134": 2.21, "N134–H137": 1.18, "Sn160–C165": 2.69}, "angles_deg": {"N134–H137–C165": 162, "Sn160–C165–H137": 56, "H137–N134–Sn160": 75, "C165–Sn160–N134": 68}, "imaginary_wavenumber_per_cm": 938, "stiff_vibrations_per_cm": [1421, 1444, 1560, 1716, 2963, 3046, 3052, 3346], "bonded_neighbours_Å": {"N134": "H140 1.03, H137 1.18, Si86 1.76, Sn160 2.21", "H137": "N134 1.18", "Sn160": "C169 2.16, C161 2.16, C173 2.19, C165 2.69, N134 2.21", "C165": "H168 1.10, H166 1.10, H167 1.10, Sn160 2.69"}, "bader_charges_e": {"N134": -1.71, "H137": 0.44, "Sn160": 1.71, "C165": -0.41}, "gap_eV": {"r²SCAN+rVV10": 3.53, "HSE06-D3(BJ)": 3.92}, "dipole_e_Å": 0.41}, {"state": "the path's end", "is": "a minimum", "energy_eV": -0.84, "lengths_Å": {"H137–C165": 1.09, "Sn160–N134": 2.04, "N134–H137": 3.75, "Sn160–C165": 4.44}, "bonded_neighbours_Å": {"N134": "H140 1.02, Si86 1.71, Sn160 2.04", "H137": "C165 1.09", "Sn160": "N134 2.04, C169 2.15, C161 2.16, C173 2.16", "C165": "H137 1.09, H168 1.09, H166 1.09, H167 1.09"}, "bader_charges_e": {"N134": -1.8, "H137": -0.03, "Sn160": 1.7, "C165": 0.11}, "gap_eV": {"r²SCAN+rVV10": 3.58, "HSE06-D3(BJ)": 4.04}, "dipole_e_Å": 0.71}, {"state": "the surface after the step", "is": "a minimum", "lengths_Å": {"Sn160–N134": 2.04}, "stiff_vibrations_per_cm": [3366], "bonded_neighbours_Å": {"N134": "H140 1.02, Si86 1.71, Sn160 2.04", "Sn160": "N134 2.04, C169 2.15, C161 2.16, C173 2.16"}, "bader_charges_e": {"N134": -1.8, "Sn160": 1.7}, "gap_eV": {"r²SCAN+rVV10": 3.59, "HSE06-D3(BJ)": 4.04}, "band_edges_from_the_vacuum_eV": {"r²SCAN+rVV10": {"highest_filled": -4.28, "lowest_empty": -0.69}, "HSE06-D3(BJ)": {"highest_filled": -4.89, "lowest_empty": -0.85}}, "dipole_e_Å": 0.72}, {"state": "the leaving gas", "is": "a molecule of CH₄", "lengths_Å": {"H137–C165": 1.09}, "bonded_neighbours_Å": {"H137": "C165 1.09", "C165": "H167 1.09, H137 1.09, H166 1.09, H168 1.09"}, "bader_charges_e": {"H137": -0.01, "C165": 0.06}, "homo_lumo_gap_eV": {"r²SCAN+rVV10": 9.67, "HSE06-D3(BJ)": 10.15}}]}, "structures": {"about": "Positions in Å of the reacting groups and the atoms that hold them, with the vacuum along +z. The slab is periodic in its plane, so two bonded atoms may be printed a cell apart. The minima and saddles are r²SCAN+rVV10's.", "the path's start": "Si86 1.54 9.80 13.02; N134 2.09 8.95 14.41; H137 1.96 9.45 15.28; H140 1.79 7.99 14.50; Sn160 2.16 11.39 17.89; C161 2.21 13.45 17.24; H162 2.95 13.99 17.84; H163 1.23 13.91 17.40; H164 2.48 13.56 16.19; C165 3.93 10.32 17.23; H166 3.92 10.10 16.17; H167 3.99 9.38 17.78; H168 4.82 10.91 17.46; C169 2.16 11.38 20.04; H170 3.09 11.80 20.43; H171 1.32 11.97 20.42; H172 2.05 10.36 20.41; C173 0.36 10.40 17.23; H174 0.42 9.33 17.43; H175 -0.49 10.81 17.78; H176 0.16 10.55 16.16", "the saddle": "Si86 1.51 9.83 13.03; N134 1.85 8.94 14.51; H137 2.91 8.88 15.03; H140 1.55 7.97 14.38; Sn160 1.49 9.53 16.61; C161 2.40 11.34 17.37; H162 3.45 11.18 17.62; H163 1.84 11.65 18.25; H164 2.32 12.14 16.63; C165 4.05 8.87 16.15; H166 4.67 9.78 16.07; H167 4.60 8.05 15.67; H168 4.03 8.62 17.22; C169 1.48 7.68 17.72; H170 2.09 7.77 18.62; H171 0.46 7.39 17.99; H172 1.93 6.91 17.09; C173 -0.61 10.14 16.73; H174 -1.26 9.27 16.84; H175 -0.67 10.73 17.65; H176 -0.97 10.76 15.91", "the path's end": "Si86 1.53 9.80 13.04; N134 2.04 8.90 14.40; H137 4.96 7.27 16.12; H140 1.88 7.91 14.22; Sn160 1.81 9.23 16.40; C161 3.52 10.31 17.15; H162 4.35 10.21 16.45; H163 3.82 9.90 18.11; H164 3.29 11.37 17.28; C165 5.57 6.93 16.95; H166 5.96 7.78 17.50; H167 6.40 6.34 16.55; H168 4.98 6.31 17.62; C169 1.78 7.21 17.16; H170 2.04 7.17 18.21; H171 0.78 6.79 17.02; H172 2.49 6.61 16.59; C173 -0.02 10.24 16.92; H174 -0.74 9.51 17.32; H175 0.17 10.99 17.69; H176 -0.47 10.73 16.05"}, "run_times": ["search for the step's paths with the learned potential PET-MAD and D3(BJ) (176 atoms): 9,406 s on 16 vCPUs (AMD EPYC).", "first guesses at the step's saddles with the learned potential PET-MAD and D3(BJ) (176 atoms): 914 s on 16 vCPUs (AMD EPYC).", "searches for saddles and their ends with a learned potential, and not DFT, 3 runs (176 atoms): 45 to 614 s each on one shared H100.", "relaxations with a learned potential, and not DFT, 2 runs (171 to 176 atoms): 25 to 35 s each on one shared H100.", "checks of the proposed structures with the learned potential PET-MAD and D3(BJ), 2 runs (176 atoms): 48 to 207 s each on 8 vCPUs (AMD EPYC).", "search for the lowest product with the learned potential PET-MAD and D3(BJ) (176 atoms): 880 s on 16 vCPUs (Intel Xeon).", "single points of a molecule or a capped cluster in HSE06-D3(BJ), ωB97M-V, r²SCAN+rVV10, in a triple-zeta basis, in PySCF, 7 runs (5 to 24 atoms): 13 to 236 s each on 8 vCPUs (AMD EPYC, Intel Xeon).", "CCSD(T) of a molecule or a capped cluster in a triple-zeta basis, with MP2 in a quadruple-zeta one, in PySCF, 3 runs (5 to 17 atoms): 9 to 234 s each on 8 vCPUs (AMD EPYC, Intel Xeon).", "CCSD(T) of a molecule or a capped cluster in a triple-zeta basis, with MP2 in a quadruple-zeta one, in PySCF, 4 runs (19 to 24 atoms): 322 to 734 s each on 16 vCPUs (AMD EPYC, Intel Xeon)."]}